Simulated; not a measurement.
{"formula": "TlSr2RuO6", "space_group": "C2/m", "property": "band gap", "method": {"name": "HSE06, without phonons or spin–orbit coupling", "program": "dft", "known_error": "In our one test on a magnet of a 4d or 5d metal HSE06's gap was about 2 eV wider than the measured one, and in 44 magnetic insulators of 3d metals it missed by 0.7 eV on average."}, "notes": ["Whether the gap is direct is judged in the zone of the magnetic cell, which is twice as large as the crystal's primitive cell and folds its bands.", "Spin–orbit coupling, which is left out, may change this gap.", "The remaining notes are on the crystal's structure and ground state.", "The magnetic orders were compared without spin–orbit coupling, which is strong on Ru, and can change which is lowest.", "r²SCAN can choose the wrong magnetic order, or give one to a crystal that really has none."], "caution": "The crystal's structure or ground state is in some doubt; see the notes after the results.", "structure": {"cell": {"a": 9.894, "b": 5.728, "c": 5.855, "beta": 124.71}, "sites": [["Tl", "2a", 0, 0, 0], ["Sr", "4i", 0.2465, 0, 0.7347], ["Ru", "2d", 0, 0.5, 0.5], ["O", "4i", 0.2701, 0, 0.1796], ["O", "8j", 0.0526, 0.2622, 0.3228]], "relaxed_in": "r²SCAN", "starting_structure": "a calculated one, made by putting other elements into a structure from the Materials Project or the Crystallography Open Database and relaxing it with the learned potential PET-OMat"}, "values": {"band_gap_eV": 1.78, "gap_type": "indirect", "least_direct_gap_eV": 1.91, "band_gap_with_spin_orbit_eV": null}, "ground_state": {"method": "r²SCAN", "program": "dft", "energy_above_hull_meV_per_atom": 16, "band_gap_eV": 0.73, "band_gap_with_spin_orbit_eV": 0.73, "magnetic_order": "antiferromagnetic"}, "notes_on_the_results": {"notes": ["HSE06 with spin–orbit coupling isn't set up here for magnets. The change that the coupling makes in r²SCAN would leave a gap of 1.78 eV, but what it does to this partly filled shell there needn't hold in HSE06.", "The remaining notes are on the crystal's structure and ground state.", "In its magnetic order, a distortion shifts atoms by up to 0.01 Å, which is averaged out in the structure that is given."]}, "run_times": {"this_property": ["HSE06 single point with band energies (20 atoms, 24 k-points, bands at 6 k-points, spin-polarised): 67 s on 16 vCPUs (Intel Xeon)."]}}